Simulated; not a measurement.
{"formula": "ZrNi4Sn", "space_group": "F-43m", "property": "orbital make-up of the electronic states", "method": {"name": "r²SCAN, with Löwdin's projections of the states", "program": "our DFT code", "known_error": "In our tests on 61 crystals, our DFT code and VASP agreed within 0.05 eV on a centre and 1 point on a share nine times in ten, but another choice of orbitals often changes a share by 10 to 60% of itself, and typically moves a centre by 0.1 eV, or by 0.3 for an early metal's d and 0.7 for a metal's p."}, "notes": ["Our DFT code projects the states on free atoms' orbitals, made orthogonal by Löwdin's method, and our own script averages over energy, so counts and shares are approximate.", "A shell's centre is the mean energy of the middle 80% of its filled states, over all its element's atoms, and its marks are the means around their 10% and 90% points. Its count includes its share of the bonds, so a formally empty shell has one too.", "Energies are from the Fermi level, and states are counted down to −12 eV, or −17 for Zr 4d, Sn 5s and Sn 5p. A shell may have gaps between its marks, so its centre is a mean and needn't be a level. Weight in a distant band can pull a mark far out, and the centre too.", "Densities of states are of both spins, and are converged to about 5%, except beside narrow peaks and in dips. Those at the Fermi level are averaged over about 0.1 eV, so beside a steep edge they take in its tail.", "The rest of the states lies in shells that aren't named, such as most elements' outer s, or in no orbital, as between the atoms. Most metals' empty p shells aren't projected on, so their neighbours' counts and shares take in part of that weight.", "These states are calculated without spin–orbit coupling, which would split Sn 5p."], "caution": "The crystal's structure or ground state is in some doubt; see the notes after the results.", "structure": {"cell": {"a": 6.87}, "sites": [["Zr", "4a", 0, 0, 0], ["Ni", "16e", 0.6252, 0.6252, 0.6252], ["Sn", "4c", 0.25, 0.25, 0.25]], "relaxed_in": "r²SCAN", "starting_structure": "a calculated one from the Materials Project"}, "values": {"filled_shells": {"Zr 4d": {"electrons_per_atom": 3.2, "centre_eV": -2.98, "lower_mark_eV": -6.0, "upper_mark_eV": -0.7}, "Ni 3d": {"electrons_per_atom": 8.8, "centre_eV": -2.05, "lower_mark_eV": -3.7, "upper_mark_eV": -0.7}, "Sn 5s": {"electrons_per_atom": 1.4, "centre_eV": -8.69, "lower_mark_eV": -9.9, "upper_mark_eV": -3.6}, "Sn 5p": {"electrons_per_atom": 3.1, "centre_eV": -4.17, "lower_mark_eV": -6.4, "upper_mark_eV": -0.8}}, "states_at_the_fermi_level_per_eV_per_atom": 0.83, "mean_states_per_eV_per_atom_in_ranges_from_the_fermi_level": {"−1.5 to 0 eV": 1.64, "−0.3 to 0 eV": 1.08, "0 to 0.3 eV": 0.53, "0 to 1.5 eV": 0.57}, "shares_at_the_fermi_level_percent": {"Ni 3d": 61, "Sn 5p": 14, "Zr 4d": 12, "Sn 5s": 1, "the rest": 12}, "states_at_the_fermi_level_per_eV_per_atom_of_its_element": {"Zr 4d": 0.62, "Ni 3d": 0.75, "Sn 5s": 0.032, "Sn 5p": 0.69}}, "ground_state": {"method": "r²SCAN", "program": "our DFT code", "energy_above_hull_meV_per_atom": 29, "magnetic_order": "ferromagnetic"}, "notes_on_the_results": {"notes": ["Within 1.5 eV of the Fermi level the density of states, per eV and atom and averaged over about 0.1 eV, is highest (2.70) at −1.10 eV. It stays above half of that from −1.53 to −0.68 eV. Within 1.5 eV of the Fermi level it is lowest (0.13) at +0.75 eV.", "The remaining notes are on the crystal's structure and ground state.", "DFT often gives a metal weak moments that the real one lacks, so this one's may not be real."]}, "run_times": {"this_property": ["Our DFT code, r²SCAN single point with density of states (6 atoms, 9×9×9 k-mesh, 17×17×17 k-mesh for the density of states, spin-polarised): 77 s on 4 vCPUs (AMD EPYC)."]}}